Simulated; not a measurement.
{"formula": "Y3Rh3Zn", "space_group": "Cmcm", "property": "electric field gradients and quadrupole couplings", "method": {"name": "r²SCAN", "program": "dft", "known_error": "In our tests on 74 crystals, 83 quadrupole couplings of various elements lay typically 10% from the measured ones, and within 25% four times in five, though small ones can be far off."}, "notes": ["The gradients are for atoms at rest. Vzz is the tensor's principal value of largest size. A coupling is the size of eQVzz/h, for the isotope's tabulated quadrupole moment Q (Stone, IAEA, INDC(NDS)-0833, 2021). A site's number counts its element's sites in the structure's order."], "caution": "Some of these results are doubtful; see the notes after them.", "structure": {"cell": {"a": 4.086, "b": 10.17, "c": 13.648}, "sites": [["Y", "4c", 0, 0.0244, 0.25], ["Y", "8f", 0, 0.3027, 0.1034], ["Rh", "4c", 0, 0.7475, 0.25], ["Rh", "8f", 0, 0.4091, 0.5893], ["Zn", "4a", 0, 0, 0]], "relaxed_in": "r²SCAN", "starting_structure": "a calculated one from the Alexandria database"}, "values": {"sites": {"Y1": {"Vzz_1e21_V_per_m2": -0.36, "asymmetry": 0.64}, "Y2": {"Vzz_1e21_V_per_m2": 5.01, "asymmetry": 0.85}, "Rh1": {"Vzz_1e21_V_per_m2": -9.98, "asymmetry": 0.3}, "Rh2": {"Vzz_1e21_V_per_m2": 10.9, "asymmetry": 0.96}, "Zn": {"Vzz_1e21_V_per_m2": 8.9, "asymmetry": 0.44, "Vzz_axis": "at 90° to its shortest bond (to Rh)", "isotope": "67Zn", "quadrupole_coupling_size_MHz": 26.3, "highest_NQR_line_MHz": 7.6}}}, "ground_state": {"method": "r²SCAN", "program": "dft", "energy_above_hull_meV_per_atom": 25, "magnetic_order": "none"}, "notes_on_the_results": {"notes": ["At Y1, Y2, Rh1 and Rh2, a coarser mesh of k-points may change the gradient by up to a quarter, or by 0.04 × 10²¹ V/m² where it is small.", "Where the asymmetry is near 1, Vzz's sign and axis say little."]}, "run_times": {"this_property": ["r²SCAN single point with electric field gradients, 2 runs (14 atoms): 15 s (300 k-points) and 28 s (768 k-points) on 16 vCPUs (AMD EPYC)."]}}